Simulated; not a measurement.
{"formula": "Li2Cu(AsO4)(CO3)", "space_group": "P2_1/m", "property": "electric field gradients and quadrupole couplings", "method": {"name": "r²SCAN", "program": "dft", "known_error": "In our tests on 74 crystals, 83 quadrupole couplings of various elements lay typically 10% from the measured ones, and within 25% four times in five, though small ones can be far off."}, "notes": ["The gradients are for atoms at rest. Vzz is the tensor's principal value of largest size. A coupling is the size of eQVzz/h, for the isotope's tabulated quadrupole moment Q (Stone, IAEA, INDC(NDS)-0833, 2021). A site's number counts its element's sites in the structure's order.", "The remaining notes are on the crystal's structure and ground state.", "In our tests on oxides and fluorides of Cu or Ag that is beyond divalent, the gap in r²SCAN was typically 45 to 65% narrower than HSE06's, which may itself be too wide."], "caution": "Some of these results are doubtful; see the notes after them.", "structure": {"cell": {"a": 5.118, "b": 6.185, "c": 8.582, "beta": 90.68}, "sites": [["Li", "4f", 0.1856, 0.0225, 0.2892], ["Cu", "2e", 0.7584, 0.25, 0.1576], ["C", "2e", 0.6709, 0.25, 0.4612], ["As", "2e", 0.3146, 0.25, 0.9372], ["O", "2e", 0.2046, 0.25, 0.1185], ["O", "2e", 0.4436, 0.25, 0.4068], ["O", "2e", 0.6497, 0.25, 0.9508], ["O", "2e", 0.7373, 0.25, 0.6038], ["O", "2e", 0.8726, 0.25, 0.3636], ["O", "4f", 0.2126, 0.0451, 0.8209]], "relaxed_in": "r²SCAN", "starting_structure": "a calculated one from the Materials Project"}, "values": {"sites": {"Li": {"Vzz_1e21_V_per_m2": -0.161, "asymmetry": 0.8, "isotope": "7Li", "quadrupole_coupling_size_MHz": 0.156, "highest_NQR_line_MHz": 0.086}, "Cu": {"Vzz_1e21_V_per_m2": -19.2, "asymmetry": 0.35, "Vzz_axis": "at 87° to its shortest bond (to O)", "isotope": "63Cu", "quadrupole_coupling_size_MHz": 102, "highest_NQR_line_MHz": 52.1}, "C": {"Vzz_1e21_V_per_m2": 2.96, "asymmetry": 0.66}, "As": {"Vzz_1e21_V_per_m2": -4.83, "asymmetry": 0.14, "isotope": "75As", "quadrupole_coupling_size_MHz": 36.3, "highest_NQR_line_MHz": 18.2}, "O1": {"Vzz_1e21_V_per_m2": 13.2, "asymmetry": 0.04, "isotope": "17O", "quadrupole_coupling_size_MHz": 8.19, "highest_NQR_line_MHz": 2.46}, "O2": {"Vzz_1e21_V_per_m2": -12.0, "asymmetry": 0.83, "isotope": "17O", "quadrupole_coupling_size_MHz": 7.42, "highest_NQR_line_MHz": 2.02}, "O3": {"Vzz_1e21_V_per_m2": -11.8, "asymmetry": 0.93, "isotope": "17O", "quadrupole_coupling_size_MHz": 7.31, "highest_NQR_line_MHz": 1.95}, "O4": {"Vzz_1e21_V_per_m2": 11.1, "asymmetry": 0.78, "isotope": "17O", "quadrupole_coupling_size_MHz": 6.9, "highest_NQR_line_MHz": 1.89}, "O5": {"Vzz_1e21_V_per_m2": 11.5, "asymmetry": 0.98, "isotope": "17O", "quadrupole_coupling_size_MHz": 7.12, "highest_NQR_line_MHz": 1.89}, "O6": {"Vzz_1e21_V_per_m2": 13.6, "asymmetry": 0.69, "isotope": "17O", "quadrupole_coupling_size_MHz": 8.4, "highest_NQR_line_MHz": 2.34}}}, "ground_state": {"method": "r²SCAN", "program": "dft", "energy_above_hull_meV_per_atom": 61, "magnetic_order": "none"}, "notes_on_the_results": {"notes": ["By Löwdin's projections, Cu's d orbitals hold 9.15 electrons, and dxy + dx²−y² − (dxz + dyz)/2 − dz² is −0.74, with z along the axis of Vzz. These counts move charge from anions to cations, so they compare only between sites with like neighbours, and to about 0.03 electron. A positive imbalance makes Vzz more positive, but uneven p orbitals, which aren't counted, often outweigh it.", "Where the asymmetry is near 1, Vzz's sign and axis say little."]}, "run_times": {"this_property": ["r²SCAN single point with electric field gradients (24 atoms, 150 k-points): 13 s on 16 vCPUs (Intel Xeon).", "r²SCAN single point (24 atoms, 150 k-points): 27 s on 16 vCPUs (Intel Xeon).", "Together these used 11 vCPU-minutes."]}}